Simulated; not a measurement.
{"material": "amorphous As₂₀Ge₁₂Si₉Se₃₉.₅Te₁₉.₅", "family": "chalcogenide glasses", "design": {"Ge": 12, "As": 20, "Sb": 0, "Si": 9, "Ga": 0, "chalcogens": {"Se": 67, "Te": 33}}, "nominal_atomic_percent": {"As": 20, "Ge": 12, "Si": 9, "Se": 39.53, "Te": 19.47}, "method": "A learned potential (a NEP fitted to r²SCAN-D3) cooled 16 melts of about 400 atoms from 1400 K at 0.5 K/ps in LAMMPS. The melts were cooled under 0.1 GPa, which was then released. The densities and neighbours are the potential's, at 300 K, over the 16 that stayed amorphous. The mean coordination counts an atom's neighbours, which lie within 1.18 times the sum of the covalent radii. The neighbours are counted in the same way. The rest are means over small cells, which the potential quenched faster. r²SCAN-D3 in the DFT code relaxed the atoms without spin, in a cell whose volume the potential had set, and HSE06 was run on the result. A gap lies between a cell's highest filled and lowest empty levels at Γ. The gap without tail states leaves about four orbitals per hundred atoms out of each band. The formation energy is from the elements' crystals, with no correction. The quench is many orders of magnitude faster than any real melt's, and the glass has no hydrogen or pores, so a deposited film may be denser or lighter. This composition may crystallise or unmix when it is really melted. In tests r²SCAN-D3 lowered the potential's resting cells by 20 to 75 meV/atom, so the potential's structures are approximate.", "check_against_measurements": {"summary": "This method's density was compared with 44 bulk chalcogenide glasses. It was 5% low on average and 12% low at worst, and a change between any two was off by 4.4% (root mean square). Between like glasses of one series it did no better than keeping the volume of an atom constant. The error follows the composition, for a reason that is unchecked. Ge–As–Se glasses with at most 25% Ge and at least 60% Se were 6 to 10% too light and GeS₂ 12%, while selenides with 33 to 40% Ge were within 2%, glasses with Ga within about 3%, and tellurides 0 to 5% too light. The number density is the same quantity over the known mean mass, so it has the same errors. No deposited film was compared, and nor was any gap, formation energy or coordination number.", "properties": {"density": {"bar": "met", "least_change_taken_as_resolved": "13%"}, "number density": {"bar": "met", "least_change_taken_as_resolved": "13%"}}}, "density_g_per_cm3": {"mean": 4.257, "standard_error": 0.017}, "atoms_per_nm3": {"mean": 31.149, "standard_error": 0.124}, "mean_coordination": {"mean": 2.645, "standard_error": 0.003}, "formation_energy_ev_per_atom": {"mean": -0.104, "standard_error": 0.004}, "r2scan_gap_ev": {"mean": 0.863, "standard_error": 0.036}, "r2scan_gap_without_tail_states_ev": {"mean": 1.467, "standard_error": 0.036}, "hse06_gap_ev": {"mean": 1.251, "standard_error": 0.042}, "hse06_gap_without_tail_states_ev": {"mean": 1.932, "standard_error": 0.041}, "each_glass_density_g_per_cm3": [4.276, 4.334, 4.272, 4.244, 4.264, 4.233, 4.24, 4.328, 4.275, 4.052, 4.223, 4.221, 4.26, 4.344, 4.307, 4.233], "neighbours": {"As": {"As": {"number": 0.916, "distance_angstrom": 2.518}, "Ge": {"number": 0.284, "distance_angstrom": 2.496}, "Si": {"number": 0.037, "distance_angstrom": 2.42}, "Se": {"number": 0.901, "distance_angstrom": 2.435}, "Te": {"number": 0.893, "distance_angstrom": 2.662}}, "Ge": {"As": {"number": 0.474, "distance_angstrom": 2.496}, "Ge": {"number": 0.12, "distance_angstrom": 2.529}, "Si": {"number": 0.001, "distance_angstrom": 2.527}, "Se": {"number": 2.327, "distance_angstrom": 2.408}, "Te": {"number": 0.993, "distance_angstrom": 2.646}}, "Si": {"As": {"number": 0.082, "distance_angstrom": 2.42}, "Ge": {"number": 0.002, "distance_angstrom": 2.527}, "Si": {"number": 0.007, "distance_angstrom": 2.29}, "Se": {"number": 3.616, "distance_angstrom": 2.294}, "Te": {"number": 0.293, "distance_angstrom": 2.53}}, "Se": {"As": {"number": 0.456, "distance_angstrom": 2.435}, "Ge": {"number": 0.706, "distance_angstrom": 2.408}, "Si": {"number": 0.823, "distance_angstrom": 2.294}, "Se": {"number": 0.003, "distance_angstrom": 2.427}, "Te": {"number": 0.026, "distance_angstrom": 2.594}}, "Te": {"As": {"number": 0.917, "distance_angstrom": 2.662}, "Ge": {"number": 0.612, "distance_angstrom": 2.646}, "Si": {"number": 0.136, "distance_angstrom": 2.53}, "Se": {"number": 0.052, "distance_angstrom": 2.594}, "Te": {"number": 0.403, "distance_angstrom": 2.819}}}, "small_cells": {"asked": 6, "relaxed": 6, "with_hse06": 6, "whose_relaxation_ended_early": 0, "with_crystalline_order": 0}, "run_times": ["a learned potential's quench at 0.5 K/ps in LAMMPS, 4 melts to a run, 4 runs (400 atoms): 5,273 to 7,049 s each on 4 vCPUs (AMD EPYC).", "a learned potential's quench of 6 small cells in LAMMPS (81 atoms): 262 s on 4 vCPUs (AMD EPYC).", "r²SCAN-D3 relaxation, 6 runs (78 to 82 atoms): 150 to 410 s each on 16 vCPUs (Intel Xeon).", "r²SCAN-D3 single point, 6 runs (78 to 82 atoms): 10 to 32 s each on 16 vCPUs (AMD EPYC, Intel Xeon).", "HSE06 single point, 6 runs (78 to 82 atoms): 28 to 80 s each on 16 vCPUs (AMD EPYC, Intel Xeon)."]}